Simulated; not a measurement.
{"material": "amorphous SiO₂/largely crystalline HfO₂ with an oxide layer of 50% Ge and 50% Ra", "family": "dipole layers between amorphous silica and largely crystalline hafnia", "design": {"dopant": "Ra", "codopant": "Ge", "share": 50}, "added_cations_1e14_per_cm2": {"Ge": 3.63, "Ra": 3.63}, "method": "Learned potentials made this structure. NEP89 quenched the two films, and PET-MAD relaxed them, and then, with every mass set to 25 u, melted the middle of the stack at 5000 K, held it at 3200 K for 4.5 ps, cooled it to 1400 K in 9 ps and then to 100 K, and relaxed it. r²SCAN at 500 eV (PAW, Γ point, dipole correction) then relaxed it for up to 12 steps, towards 0.12 eV/Å. Atoms tagged 0 stayed where the potentials put them, and those tagged 2 moved as one body. The undoped stacks' and crystalline oxides' values were calculated beforehand in the DFT code, with the same PAW files. A threshold shift is the vacuum step of a blank, which is the same stack with a layer of HfO₂, less this stack's.", "check_against_measurements": "This method missed its check: for six elements, differences between mean shifts were 0.32 V off, where 0.25 was allowed and predicting no change gives 0.44. That supports a large change's direction, and not its size. The other quantities are unchecked. No measured shift was compared for Ge. No measured shift was compared for Ra.", "limits": "There is no silicon channel, gate metal or fixed charge, and the layer was put at the interface by hand. The potentials have no explicit long-range electrostatics. PET-MAD's energies favour large dipoles more than r²SCAN's do, so it probably exaggerates differences between layers. The slab's free faces can set its gap. The melt's height is fixed by an assumed volume for each oxide, which the added thickness mostly repeats.", "note": "This is one small glass. Its step scatters from glass to glass by 0.6 to 1.2 V, depending on the layer, so only the mean of many is a prediction. A state's shares are as the DFT code divides it among the atoms, and another division would give other shares.", "zero_of_the_shifts": "The blank only adds HfO₂ to HfO₂, which should shift nothing, yet its vacuum step lies 0.26 ± 0.05 V from that of the stack with no layer, for an unknown cause. So the zero of these shifts is unsure by about that much, and those from the blank were mostly more negative than the measured ones.", "threshold_shift_of_all_cells_V": {"mean": -0.895, "standard_error": 0.082, "cells": 118, "mean_from_the_stack_with_no_layer": -0.644}, "r2SCAN": {"vacuum_step_hafnia_less_silica_eV": -0.746, "slab_gap_eV": 3.78, "highest_filled_state_shares": {"Si": 0.0, "O": 0.94, "Hf": 0.05, "Ra": 0.0, "Ge": 0.0}, "lowest_empty_state_shares": {"Si": 0.05, "O": 0.64, "Hf": 0.11, "Ra": 0.09, "Ge": 0.11}, "threshold_shift_V": -0.762, "largest_force_left_eV_per_angstrom": 0.634, "dopants": {"Ge": {"effective_coordination_number": 3.94, "oxygen_bond_angstrom": 1.756, "share_of_its_oxygens_on_Si": 0.27, "share_of_its_oxygens_on_Hf": 0.6}, "Ra": {"effective_coordination_number": 6.34, "oxygen_bond_angstrom": 2.832, "share_of_its_oxygens_on_Si": 0.08, "share_of_its_oxygens_on_Hf": 0.85}}, "Si_O_Si_bridges": 45, "oxygens_on_one_Si": 6, "O_O_bonds": 0}, "structure_from_the_learned_potentials": {"cell_angstrom": [10.5, 10.5, 30.0], "elements": "Si O O O O O O Si O Si O O Si O Si Si O O O O O O O Si O Si Si Si O Si O O Si O Si O O O Si Si O O O O O O Si Si O O O O O O Si Si O O O O O Si Si O O O O Si O Si O Si O Hf Hf O Hf Hf Hf O O Hf Hf O O Hf Hf O Hf O O O O O O O Hf O Hf Hf O O O Hf O O O O O O Hf O O Hf O O O Hf O O O Hf O O O Hf O Hf O O O O O O O Hf Hf O Hf Hf O O O O Ra O O O Ra Ge Ge O O Ge Ge O O O O O O O Ra Ra", "tags": "00010101010100010110011010101001110000010110100111100011001011001011111012222121222122121121212221111221221122111111122222211221112121211221211111111111111111111111", "positions_angstrom": [[4.192, 7.309, 6.508], [10.113, 2.678, 7.184], [5.676, 0.878, 5.386], [4.256, 4.408, 12.314], [7.445, 2.252, 6.892], [1.366, 7.603, 13.465], [2.158, 2.069, 6.663], [4.5, 8.566, 11.884], [2.629, 6.923, 6.281], [10.202, 4.958, 12.32], [1.363, 6.406, 8.609], [2.536, 6.043, 11.038], [7.486, 5.762, 8.843], [6.693, 7.176, 8.73], [5.198, 10.013, 6.206], [8.304, 0.337, 10.045], [8.448, 8.192, 6.642], [7.71, 5.418, 10.381], [4.612, 7.018, 12.48], [10.499, 6.681, 6.241], [5.989, 3.708, 5.519], [3.741, 2.746, 10.556], [0.813, 7.92, 10.815], [3.377, 1.341, 7.459], [9.476, 0.38, 11.148], [1.363, 6.176, 6.981], [0.259, 0.867, 11.987], [5.959, 2.256, 6.269], [9.884, 7.96, 15.319], [1.162, 3.162, 7.345], [6.44, 9.789, 7.227], [8.877, 3.998, 12.216], [1.175, 6.439, 10.214], [10.418, 1.731, 13.312], [8.837, 1.728, 7.489], [5.156, 6.067, 6.149], [8.263, 9.516, 9.045], [6.666, 4.734, 7.889], [5.213, 7.354, 9.346], [0.168, 6.956, 14.412], [4.788, 8.552, 5.602], [5.145, 1.717, 12.589], [4.894, 5.946, 10.129], [4.737, 2.256, 7.369], [6.926, 0.441, 10.956], [1.644, 3.34, 8.9], [6.424, 5.077, 6.295], [6.2, 0.452, 12.41], [7.23, 0.42, 13.665], [9.076, 10.432, 15.498], [9.745, 6.138, 13.346], [8.926, 6.031, 8.159], [8.643, 1.626, 9.097], [3.774, 10.405, 6.875], [4.879, 3.038, 11.655], [7.413, 4.606, 11.735], [4.245, 7.67, 8.106], [7.83, 5.786, 5.794], [5.13, 8.555, 10.405], [1.404, 4.589, 6.658], [1.015, 5.838, 15.348], [1.45, 8.575, 12.164], [8.938, 6.659, 6.649], [8.978, 0.225, 6.877], [1.304, 1.704, 11.053], [2.813, 1.052, 8.956], [0.052, 5.429, 10.804], [2.328, 2.242, 9.924], [1.076, 4.331, 12.939], [4.043, 5.789, 11.503], [6.785, 5.44, 12.952], [8.029, 9.513, 7.435], [6.096, 4.815, 15.571], [9.577, 1.589, 24.187], [4.329, 9.422, 23.086], [0.83, 7.983, 24.61], [6.078, 1.587, 24.187], [2.635, 5.379, 20.445], [9.577, 6.838, 24.186], [4.228, 9.729, 20.972], [2.579, 8.306, 22.793], [7.827, 9.425, 23.089], [2.578, 6.835, 24.183], [9.013, 8.48, 17.867], [0.825, 5.542, 24.552], [0.828, 4.172, 23.084], [7.094, 8.41, 17.883], [7.823, 5.545, 24.559], [4.462, 3.179, 19.061], [7.108, 7.23, 19.587], [7.829, 2.737, 24.613], [3.319, 1.619, 19.19], [6.078, 3.058, 22.798], [1.992, 7.037, 19.583], [7.829, 7.986, 24.614], [4.327, 7.983, 24.612], [7.826, 4.175, 23.087], [8.15, 4.447, 17.702], [6.019, 6.629, 14.451], [6.043, 0.084, 20.479], [0.834, 1.601, 20.567], [2.578, 3.055, 22.792], [4.326, 2.734, 24.612], [3.673, 8.162, 19.331], [7.823, 0.296, 24.562], [9.566, 0.336, 22.602], [4.118, 7.25, 17.653], [2.59, 9.702, 18.829], [0.83, 2.734, 24.611], [2.573, 0.331, 22.601], [10.483, 9.456, 16.691], [0.763, 9.499, 20.97], [7.89, 9.876, 20.822], [3.044, 7.027, 16.021], [4.427, 4.234, 20.883], [1.802, 8.492, 16.391], [5.749, 5.009, 18.709], [0.828, 9.422, 23.085], [9.577, 8.31, 22.798], [6.073, 0.334, 22.602], [0.825, 0.292, 24.554], [4.328, 4.172, 23.085], [2.574, 5.581, 22.6], [3.443, 5.375, 14.779], [5.958, 2.716, 17.716], [6.078, 6.835, 24.186], [6.072, 5.584, 22.6], [6.059, 5.887, 20.551], [10.435, 0.017, 18.45], [6.791, 6.898, 16.603], [4.328, 0.292, 24.557], [7.306, 8.092, 14.109], [6.079, 8.308, 22.798], [2.91, 4.373, 18.676], [9.566, 5.585, 22.601], [7.436, 3.193, 19.212], [9.79, 0.36, 20.299], [9.578, 3.059, 22.798], [2.578, 1.586, 24.184], [2.36, 0.338, 20.458], [4.328, 5.541, 24.556], [1.189, 0.532, 15.852], [7.577, 4.426, 20.799], [0.91, 4.569, 20.879], [3.862, 0.056, 16.523], [2.972, 8.946, 11.823], [4.325, 6.842, 20.724], [6.403, 3.412, 11.25], [7.587, 2.61, 15.241], [1.972, 4.546, 14.446], [6.652, 5.22, 17.175], [5.993, 2.01, 20.151], [2.097, 2.891, 14.995], [7.663, 9.607, 14.89], [0.581, 1.885, 14.95], [6.599, 9.72, 16.298], [4.49, 7.84, 15.015], [5.613, 9.519, 18.817], [0.832, 9.985, 12.573], [5.292, 9.651, 12.729], [9.988, 2.884, 15.821], [8.836, 1.946, 19.43], [9.906, 6.958, 20.17], [0.661, 2.986, 18.272]]}, "structure_after_r2SCAN": {"cell_angstrom": [10.5, 10.5, 30.0], "elements": "Si O O O O O O Si O Si O O Si O Si Si O O O O O O O Si O Si Si Si O Si O O Si O Si O O O Si Si O O O O O O Si Si O O O O O O Si Si O O O O O Si Si O O O O Si O Si O Si O Hf Hf O Hf Hf Hf O O Hf Hf O O Hf Hf O Hf O O O O O O O Hf O Hf Hf O O O Hf O O O O O O Hf O O Hf O O O Hf O O O Hf O O O Hf O Hf O O O O O O O Hf Hf O Hf Hf O O O O Ra O O O Ra Ge Ge O O Ge Ge O O O O O O O Ra Ra", "tags": "00010101010100010110011010101001110000010110100111100011001011001011111012222121222122121121212221111221221122111111122222211221112121211221211111111111111111111111", "positions_angstrom": [[4.192, 7.309, 6.508], [10.113, 2.678, 7.184], [5.676, 0.878, 5.386], [4.238, 4.456, 12.325], [7.445, 2.252, 6.892], [1.323, 7.559, 13.433], [2.158, 2.069, 6.663], [4.426, 8.622, 11.834], [2.629, 6.923, 6.281], [10.19, 4.908, 12.3], [1.363, 6.406, 8.609], [2.532, 6.063, 11.015], [7.486, 5.762, 8.843], [6.693, 7.176, 8.73], [5.198, 10.013, 6.206], [8.251, 0.346, 10.028], [8.448, 8.192, 6.642], [7.77, 5.39, 10.341], [4.573, 7.086, 12.446], [10.499, 6.681, 6.241], [5.989, 3.708, 5.519], [3.672, 2.796, 10.563], [0.736, 7.875, 10.797], [3.377, 1.341, 7.459], [9.368, 0.389, 11.171], [1.363, 6.176, 6.981], [0.193, 0.846, 11.964], [5.959, 2.256, 6.269], [9.85, 7.921, 15.264], [1.162, 3.162, 7.345], [6.44, 9.789, 7.227], [8.846, 3.959, 12.193], [1.149, 6.406, 10.216], [10.417, 1.78, 13.238], [8.837, 1.728, 7.489], [5.156, 6.067, 6.149], [8.263, 9.516, 9.045], [6.666, 4.734, 7.889], [5.213, 7.354, 9.346], [0.124, 6.896, 14.376], [4.788, 8.552, 5.602], [5.11, 1.781, 12.543], [4.898, 5.954, 10.129], [4.737, 2.256, 7.369], [6.802, 0.477, 10.801], [1.644, 3.34, 8.9], [6.424, 5.077, 6.295], [6.141, 0.515, 12.285], [7.267, 0.535, 13.425], [9.163, 10.457, 15.193], [9.704, 6.126, 13.26], [8.926, 6.031, 8.159], [8.643, 1.626, 9.097], [3.774, 10.405, 6.875], [4.839, 3.102, 11.626], [7.409, 4.599, 11.685], [4.245, 7.67, 8.106], [7.83, 5.786, 5.794], [5.089, 8.58, 10.37], [1.404, 4.589, 6.658], [0.801, 5.715, 15.336], [1.371, 8.537, 12.147], [8.938, 6.659, 6.649], [8.978, 0.225, 6.877], [1.244, 1.635, 10.987], [2.813, 1.052, 8.956], [0.068, 5.34, 10.77], [2.293, 2.23, 9.925], [1.077, 4.327, 12.939], [4.032, 5.826, 11.5], [6.752, 5.518, 12.794], [8.029, 9.513, 7.435], [6.221, 4.989, 15.336], [9.64, 2.187, 23.859], [4.392, 10.02, 22.758], [0.894, 8.581, 24.283], [6.141, 2.185, 23.86], [2.692, 6.102, 20.12], [9.64, 7.436, 23.858], [4.344, 10.409, 20.658], [2.642, 8.903, 22.466], [7.89, 10.023, 22.762], [2.642, 7.433, 23.855], [8.845, 8.808, 17.596], [0.888, 6.14, 24.225], [0.891, 4.769, 22.757], [6.923, 8.729, 17.589], [7.886, 6.143, 24.232], [4.362, 3.802, 18.6], [7.124, 7.687, 19.354], [7.892, 3.335, 24.286], [2.925, 2.553, 18.835], [6.142, 3.655, 22.47], [2.104, 7.776, 19.314], [7.892, 8.584, 24.286], [4.39, 8.581, 24.284], [7.89, 4.773, 22.76], [8.262, 4.641, 17.475], [6.067, 6.777, 14.27], [6.212, 0.708, 20.156], [0.638, 2.142, 20.134], [2.641, 3.653, 22.465], [4.389, 3.332, 24.284], [3.801, 8.907, 19.2], [7.886, 0.894, 24.234], [9.629, 0.934, 22.275], [4.566, 8.024, 17.606], [2.767, 10.448, 18.527], [0.894, 3.331, 24.283], [2.637, 0.929, 22.273], [10.496, 9.49, 16.493], [0.895, 10.091, 20.665], [7.956, 10.239, 20.62], [3.205, 6.959, 16.37], [4.383, 4.85, 20.47], [1.812, 8.322, 16.446], [5.877, 5.435, 18.381], [0.892, 10.019, 22.758], [9.64, 8.908, 22.47], [6.136, 0.932, 22.274], [0.888, 0.89, 24.227], [4.391, 4.77, 22.757], [2.638, 6.179, 22.273], [3.333, 5.338, 14.984], [5.871, 3.127, 17.426], [6.141, 7.433, 23.859], [6.135, 6.182, 22.272], [6.051, 6.36, 20.23], [10.419, 0.214, 18.145], [6.969, 7.135, 16.286], [4.392, 0.89, 24.23], [7.326, 8.236, 13.782], [6.142, 8.906, 22.471], [3.052, 5.369, 18.082], [9.629, 6.183, 22.273], [7.302, 3.573, 19.01], [9.775, 0.713, 19.932], [9.641, 3.657, 22.47], [2.641, 2.184, 23.857], [2.332, 1.068, 20.106], [4.391, 6.139, 24.228], [1.227, 0.355, 15.487], [7.606, 4.897, 20.509], [0.998, 5.217, 20.499], [3.811, 0.093, 16.016], [2.886, 8.947, 11.775], [4.408, 7.464, 20.508], [6.354, 3.447, 11.17], [7.512, 2.58, 15.221], [1.896, 4.537, 14.509], [6.848, 5.488, 16.868], [5.69, 2.612, 19.875], [2.018, 2.87, 15.039], [7.723, 9.707, 14.602], [0.524, 1.818, 14.9], [6.575, 9.954, 15.92], [4.46, 7.712, 15.01], [5.766, 10.146, 18.553], [0.733, 9.944, 12.527], [5.187, 9.751, 12.655], [9.937, 2.748, 15.83], [8.337, 1.985, 19.192], [9.849, 7.549, 19.912], [0.53, 3.735, 18.038]]}, "run_times": ["melt and quench of 2 cells with the learned potential PET-MAD, 64 runs (164 atoms): 2,034 to 4,594 s each on 4 vCPUs (AMD EPYC, Intel Xeon).", "r²SCAN relaxation, 128 runs (164 atoms): 271 to 3,019 s each on 16 vCPUs (AMD EPYC, Intel Xeon).", "HSE06 single point, 4 runs (164 atoms): 438 to 837 s each on 16 vCPUs (AMD EPYC, Intel Xeon)."]}